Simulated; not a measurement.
{"material": "amorphous SiO₂/largely crystalline HfO₂ with an oxide layer of 75% La and 25% Sn", "family": "dipole layers between amorphous silica and largely crystalline hafnia", "design": {"dopant": "Sn", "codopant": "La", "share": 75}, "added_cations_1e14_per_cm2": {"La": 5.44, "Sn": 1.81}, "method": "Learned potentials made this structure. NEP89 quenched the two films, and PET-MAD relaxed them, and then, with every mass set to 25 u, melted the middle of the stack at 5000 K, held it at 3200 K for 4.5 ps, cooled it to 1400 K in 9 ps and then to 100 K, and relaxed it. r²SCAN at 500 eV (PAW, Γ point, dipole correction) then relaxed it for up to 12 steps, towards 0.12 eV/Å. Atoms tagged 0 stayed where the potentials put them, and those tagged 2 moved as one body. The undoped stacks' and crystalline oxides' values were calculated beforehand in the DFT code, with the same PAW files. A threshold shift is the vacuum step of a blank, which is the same stack with a layer of HfO₂, less this stack's.", "check_against_measurements": "This method missed its check: for six elements, differences between mean shifts were 0.32 V off, where 0.25 was allowed and predicting no change gives 0.44. That supports a large change's direction, and not its size. The other quantities are unchecked. No measured shift was compared for Sn.", "limits": "There is no silicon channel, gate metal or fixed charge, and the layer was put at the interface by hand. The potentials have no explicit long-range electrostatics. PET-MAD's energies favour large dipoles more than r²SCAN's do, so it probably exaggerates differences between layers. The slab's free faces can set its gap. The melt's height is fixed by an assumed volume for each oxide, which the added thickness mostly repeats.", "note": "This is one small glass. Its step scatters from glass to glass by 0.6 to 1.2 V, depending on the layer, so only the mean of many is a prediction. A state's shares are as the DFT code divides it among the atoms, and another division would give other shares.", "zero_of_the_shifts": "The blank only adds HfO₂ to HfO₂, which should shift nothing, yet its vacuum step lies 0.26 ± 0.05 V from that of the stack with no layer, for an unknown cause. So the zero of these shifts is unsure by about that much, and those from the blank were mostly more negative than the measured ones.", "threshold_shift_of_all_cells_V": {"mean": -0.511, "standard_error": 0.065, "cells": 123, "mean_from_the_stack_with_no_layer": -0.237}, "r2SCAN": {"vacuum_step_hafnia_less_silica_eV": -1.222, "slab_gap_eV": 4.133, "highest_filled_state_shares": {"O": 0.95, "Si": 0.0, "Hf": 0.04, "La": 0.0, "Sn": 0.0}, "lowest_empty_state_shares": {"O": 0.56, "Si": 0.02, "Hf": 0.13, "La": 0.13, "Sn": 0.15}, "threshold_shift_V": -1.163, "largest_force_left_eV_per_angstrom": 0.116, "dopants": {"La": {"effective_coordination_number": 5.22, "oxygen_bond_angstrom": 2.432, "share_of_its_oxygens_on_Si": 0.6, "share_of_its_oxygens_on_Hf": 0.32}, "Sn": {"effective_coordination_number": 4.88, "oxygen_bond_angstrom": 2.016, "share_of_its_oxygens_on_Si": 0.3, "share_of_its_oxygens_on_Hf": 0.3}}, "Si_O_Si_bridges": 40, "oxygens_on_one_Si": 16, "O_O_bonds": 0}, "structure_from_the_learned_potentials": {"cell_angstrom": [10.5, 10.5, 30.0], "elements": "O Si Si Si O O O Si O O O Si Si O Si O Si Si Si O Si O O Si O O O Si Si O O O O O Si O O Si O O Si O O O O Si O O Si O O O O Si O Si O O O Si Si O O Si O O O O O O O O Hf O O Hf O O O O Hf O O Hf Hf O Hf O O O Hf O Hf O O O O O Hf O Hf O O O Hf O O Hf O O Hf Hf O O Hf O O O O Hf Hf O O O O Hf O Hf O O Hf O O O Hf O O O Hf O Hf O O Hf O La O O O La La O O Sn O O O O O La O O Sn La La", "tags": "111000111110010001101110010110011100010110000011001010110000011100100001212122111212211222111112212121112212111121222211221111222212112222221121111111111111111111111", "positions_angstrom": [[4.469, 3.04, 12.604], [4.66, 2.553, 11.102], [6.638, 7.073, 9.376], [1.159, 3.825, 6.201], [6.919, 7.622, 6.217], [6.469, 1.469, 6.438], [0.128, 4.012, 10.133], [9.66, 2.753, 10.71], [8.826, 0.46, 13.957], [6.055, 2.19, 10.391], [3.861, 9.124, 11.409], [8.874, 3.632, 6.526], [10.361, 4.846, 8.702], [8.91, 9.223, 15.833], [3.841, 4.795, 6.005], [1.033, 4.197, 7.788], [7.846, 0.888, 7.116], [6.972, 0.861, 10.149], [4.261, 10.251, 10.304], [4.77, 3.497, 5.606], [7.622, 4.86, 11.069], [9.686, 2.464, 12.314], [2.515, 2.316, 16.179], [8.081, 8.376, 7.101], [1.217, 0.791, 8.438], [8.234, 3.466, 10.426], [1.856, 8.238, 7.619], [5.87, 5.282, 19.688], [0.449, 0.049, 9.666], [8.982, 2.022, 6.82], [10.392, 9.069, 9.07], [6.154, 4.744, 11.667], [5.776, 7.499, 10.681], [5.66, 6.552, 15.424], [2.26, 1.358, 7.335], [3.602, 4.779, 7.604], [3.718, 9.927, 8.828], [8.398, 1.575, 12.862], [2.317, 4.683, 5.412], [7.856, 0.776, 11.515], [4.969, 7.932, 14.943], [7.567, 8.204, 8.66], [1.594, 2.268, 6.186], [10.159, 4.002, 5.575], [4.715, 6.122, 5.683], [6.066, 3.047, 6.489], [3.466, 6.718, 12.02], [5.875, 10.175, 10.187], [0.318, 7.854, 8.094], [0.245, 6.421, 8.868], [1.265, 8.52, 17.144], [8.157, 9.908, 6.559], [0.784, 10.042, 14.596], [4.162, 3.597, 8.546], [9.957, 1.358, 9.974], [4.683, 7.744, 11.844], [7.372, 3.883, 5.965], [3.384, 2.216, 8.147], [7.768, 0.681, 8.701], [3.17, 9.232, 7.452], [5.41, 7.195, 6.693], [3.96, 3.755, 10.144], [8.511, 5.293, 12.372], [9.689, 9.667, 14.514], [5.585, 6.609, 8.208], [2.811, 0.039, 6.559], [3.773, 1.185, 10.882], [9.612, 7.793, 6.973], [8.996, 4.578, 7.849], [4.389, 8.449, 6.761], [5.712, 3.369, 8.061], [5.33, 8.016, 13.306], [4.258, 10.487, 24.159], [1.788, 8.868, 20.889], [5.73, 10.488, 22.774], [3.273, 10.458, 20.45], [2.965, 8.745, 24.531], [8.25, 6.987, 22.58], [4.071, 0.696, 14.534], [6.649, 6.442, 18.878], [0.652, 1.604, 19.402], [8.253, 3.488, 22.581], [9.551, 5.372, 20.301], [4.258, 3.488, 24.162], [6.842, 5.241, 23.065], [1.946, 5.077, 20.907], [0.706, 5.053, 19.108], [5.725, 6.989, 22.772], [0.159, 1.737, 24.582], [0.158, 8.739, 24.584], [6.179, 1.825, 19.098], [1.942, 1.816, 20.945], [8.635, 3.419, 20.431], [7.133, 1.752, 20.976], [4.849, 3.455, 15.305], [3.004, 10.489, 22.573], [5.406, 8.737, 24.587], [0.956, 6.658, 14.601], [9.51, 3.488, 24.162], [10.215, 3.285, 18.969], [1.591, 5.242, 23.06], [5.134, 1.728, 17.344], [3.234, 5.362, 16.819], [8.369, 6.098, 14.932], [1.595, 1.74, 23.058], [0.474, 6.991, 22.769], [5.087, 3.947, 18.993], [6.845, 1.738, 23.067], [4.22, 8.773, 20.034], [9.668, 1.628, 20.784], [3.813, 3.516, 17.124], [8.282, 7.132, 20.341], [5.73, 3.489, 22.775], [9.653, 8.51, 13.333], [1.594, 8.74, 23.057], [0.479, 10.49, 22.768], [0.156, 5.239, 24.584], [5.403, 5.239, 24.588], [3.367, 8.11, 15.253], [3.4, 3.559, 20.504], [9.508, 6.989, 24.161], [8.256, 10.482, 22.581], [2.34, 3.456, 18.819], [7.214, 0.176, 18.831], [9.221, 7.58, 18.554], [8.419, 10.395, 20.43], [3.002, 3.49, 22.577], [9.512, 10.486, 24.161], [8.216, 5.241, 24.535], [8.219, 1.74, 24.536], [0.4, 8.658, 19.044], [2.962, 5.244, 24.531], [7.122, 8.719, 20.938], [6.983, 5.035, 20.892], [6.843, 8.738, 23.065], [2.998, 6.998, 22.575], [0.477, 3.491, 22.769], [2.966, 1.741, 24.53], [4.255, 6.99, 24.16], [5.406, 1.738, 24.587], [3.117, 7.21, 20.51], [10.036, 10.494, 18.896], [8.216, 8.738, 24.538], [1.794, 6.699, 16.362], [0.562, 6.535, 12.021], [7.654, 7.528, 16.665], [7.286, 2.418, 13.68], [1.195, 10.135, 11.008], [5.821, 9.12, 15.694], [2.098, 4.885, 11.753], [1.598, 8.602, 12.656], [9.622, 8.671, 20.711], [4.466, 5.639, 20.494], [9.728, 6.471, 13.541], [7.687, 5.943, 9.855], [0.434, 5.597, 17.27], [7.55, 3.219, 18.828], [4.413, 1.681, 20.26], [2.167, 0.205, 18.787], [2.481, 10.297, 16.246], [1.904, 3.556, 13.457], [1.726, 6.946, 19.131], [3.336, 2.532, 14.258], [6.214, 0.899, 15.44], [6.448, 4.768, 13.952]]}, "structure_after_r2SCAN": {"cell_angstrom": [10.5, 10.5, 30.0], "elements": "O Si Si Si O O O Si O O O Si Si O Si O Si Si Si O Si O O Si O O O Si Si O O O O O Si O O Si O O Si O O O O Si O O Si O O O O Si O Si O O O Si Si O O Si O O O O O O O O Hf O O Hf O O O O Hf O O Hf Hf O Hf O O O Hf O Hf O O O O O Hf O Hf O O O Hf O O Hf O O Hf Hf O O Hf O O O O Hf Hf O O O O Hf O Hf O O Hf O O O Hf O O O Hf O Hf O O Hf O La O O O La La O O Sn O O O O O La O O Sn La La", "tags": "111000111110010001101110010110011100010110000011001010110000011100100001212122111212211222111112212121112212111121222211221111222212112222221121111111111111111111111", "positions_angstrom": [[4.55, 2.936, 12.602], [4.688, 2.509, 11.071], [6.659, 7.046, 9.355], [1.159, 3.825, 6.201], [6.919, 7.622, 6.217], [6.469, 1.469, 6.438], [0.123, 3.992, 10.12], [9.65, 2.726, 10.634], [9.103, 0.269, 13.742], [6.07, 2.114, 10.364], [3.869, 9.028, 11.377], [8.874, 3.632, 6.526], [10.361, 4.846, 8.702], [8.695, 9.111, 15.64], [3.841, 4.795, 6.005], [1.033, 4.197, 7.788], [7.846, 0.888, 7.116], [6.973, 0.783, 10.13], [4.271, 10.196, 10.31], [4.77, 3.497, 5.606], [7.613, 4.756, 10.968], [9.673, 2.438, 12.235], [2.646, 1.752, 16.016], [8.081, 8.376, 7.101], [1.217, 0.791, 8.438], [8.221, 3.386, 10.281], [1.856, 8.238, 7.619], [6.031, 4.676, 19.449], [0.459, 0.037, 9.65], [8.982, 2.022, 6.82], [10.392, 9.069, 9.07], [6.16, 4.606, 11.585], [5.801, 7.428, 10.662], [5.686, 6.177, 15.257], [2.26, 1.358, 7.335], [3.602, 4.779, 7.604], [3.718, 9.927, 8.828], [8.514, 1.399, 12.774], [2.317, 4.683, 5.412], [7.903, 0.64, 11.449], [4.943, 7.533, 14.813], [7.567, 8.204, 8.66], [1.594, 2.268, 6.186], [10.159, 4.002, 5.575], [4.715, 6.122, 5.683], [6.066, 3.047, 6.489], [3.438, 6.616, 11.925], [5.881, 10.097, 10.177], [0.318, 7.854, 8.094], [0.245, 6.421, 8.868], [1.327, 7.904, 16.878], [8.157, 9.908, 6.559], [0.832, 9.661, 14.609], [4.162, 3.597, 8.546], [9.959, 1.319, 9.944], [4.672, 7.627, 11.784], [7.372, 3.883, 5.965], [3.384, 2.216, 8.147], [7.768, 0.681, 8.701], [3.17, 9.232, 7.452], [5.41, 7.195, 6.693], [3.961, 3.712, 10.15], [8.529, 5.093, 12.274], [9.718, 9.431, 14.444], [5.585, 6.609, 8.208], [2.811, 0.039, 6.559], [3.798, 1.129, 10.898], [9.612, 7.793, 6.973], [8.996, 4.578, 7.849], [4.389, 8.449, 6.761], [5.712, 3.369, 8.061], [5.368, 7.822, 13.234], [4.457, 9.862, 23.902], [1.986, 8.251, 20.648], [5.929, 9.863, 22.517], [3.454, 9.823, 20.201], [3.164, 8.12, 24.274], [8.449, 6.362, 22.323], [4.139, 0.227, 14.234], [6.788, 5.839, 18.632], [0.821, 0.996, 19.166], [8.452, 2.862, 22.324], [9.725, 4.767, 20.021], [4.457, 2.863, 23.905], [7.041, 4.616, 22.809], [2.132, 4.468, 20.656], [0.885, 4.426, 18.851], [5.924, 6.364, 22.515], [0.358, 1.112, 24.325], [0.357, 8.114, 24.328], [6.344, 1.18, 18.866], [2.123, 1.184, 20.697], [8.803, 2.799, 20.153], [7.325, 1.131, 20.72], [4.98, 2.924, 15.178], [3.203, 9.864, 22.316], [5.605, 8.112, 24.33], [1.048, 5.868, 14.302], [9.709, 2.862, 23.905], [10.379, 2.666, 18.72], [1.79, 4.617, 22.803], [5.243, 1.111, 17.148], [3.314, 4.789, 16.622], [8.432, 5.876, 14.851], [1.794, 1.115, 22.802], [0.673, 6.366, 22.512], [5.255, 3.333, 18.77], [7.044, 1.113, 22.81], [4.39, 8.148, 19.748], [9.853, 1.017, 20.541], [3.952, 2.947, 16.938], [8.465, 6.51, 20.086], [5.929, 2.864, 22.518], [9.682, 8.234, 13.313], [1.793, 8.115, 22.8], [0.678, 9.865, 22.511], [0.355, 4.614, 24.328], [5.602, 4.614, 24.331], [3.324, 7.556, 15.008], [3.582, 2.933, 20.271], [9.707, 6.364, 23.905], [8.455, 9.857, 22.324], [2.494, 2.829, 18.608], [7.369, -0.473, 18.601], [9.316, 7.052, 18.286], [8.606, 9.766, 20.176], [3.201, 2.865, 22.321], [9.712, 9.861, 23.904], [8.415, 4.616, 24.278], [8.418, 1.115, 24.28], [0.558, 8.038, 18.787], [3.161, 4.619, 24.274], [7.311, 8.101, 20.681], [7.163, 4.402, 20.625], [7.042, 8.114, 22.808], [3.197, 6.373, 22.319], [0.676, 2.866, 22.512], [3.165, 1.116, 24.273], [4.454, 6.365, 23.903], [5.605, 1.113, 24.331], [3.283, 6.59, 20.25], [10.206, 9.877, 18.674], [8.415, 8.113, 24.281], [1.868, 6.086, 16.096], [0.523, 6.445, 11.856], [7.628, 7.216, 16.557], [7.369, 2.114, 13.65], [1.236, 10.126, 10.976], [5.6, 8.727, 15.718], [2.059, 4.734, 11.957], [1.566, 8.455, 12.463], [9.82, 8.02, 20.477], [4.643, 5.038, 20.263], [9.747, 6.216, 13.422], [7.694, 5.897, 9.814], [0.529, 5.008, 17.047], [7.712, 2.573, 18.561], [4.594, 1.048, 20.036], [2.337, -0.422, 18.544], [2.694, 9.744, 16.092], [1.933, 3.048, 13.349], [1.875, 6.338, 18.884], [3.404, 2.057, 14.082], [6.313, 0.429, 15.207], [6.504, 4.401, 13.873]]}, "run_times": ["melt and quench of 2 cells with the learned potential PET-MAD, 64 runs (165 atoms): 2,073 to 5,273 s each on 4 vCPUs (AMD EPYC, Intel Xeon).", "r²SCAN relaxation, 128 runs (165 atoms): 131 to 2,076 s each on 16 vCPUs (AMD EPYC, Intel Xeon).", "HSE06 single point, 4 runs (165 atoms): 405 to 463 s each on 16 vCPUs (AMD EPYC)."]}